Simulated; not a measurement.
{"material": "amorphous SiO₂/largely crystalline HfO₂ with an oxide layer of 50% Pb and 50% Ti", "family": "dipole layers between amorphous silica and largely crystalline hafnia", "design": {"dopant": "Ti", "codopant": "Pb", "share": 50}, "added_cations_1e14_per_cm2": {"Pb": 3.63, "Ti": 3.63}, "method": "Learned potentials made this structure. NEP89 quenched the two films, and PET-MAD relaxed them, and then, with every mass set to 25 u, melted the middle of the stack at 5000 K, held it at 3200 K for 4.5 ps, cooled it to 1400 K in 9 ps and then to 100 K, and relaxed it. r²SCAN at 500 eV (PAW, Γ point, dipole correction) then relaxed it for up to 12 steps, towards 0.12 eV/Å. Atoms tagged 0 stayed where the potentials put them, and those tagged 2 moved as one body. The undoped stacks' and crystalline oxides' values were calculated beforehand in the DFT code, with the same PAW files. A threshold shift is the vacuum step of a blank, which is the same stack with a layer of HfO₂, less this stack's.", "check_against_measurements": "This method missed its check: for six elements, differences between mean shifts were 0.32 V off, where 0.25 was allowed and predicting no change gives 0.44. That supports a large change's direction, and not its size. The other quantities are unchecked. No measured shift was compared for Pb. Measured with Ti alone, in other stacks: about +0.25 V for 1 nm of its oxide (Maeng et al., Applied Physics Letters 96, 082905, 2010).", "limits": "There is no silicon channel, gate metal or fixed charge, and the layer was put at the interface by hand. The potentials have no explicit long-range electrostatics. PET-MAD's energies favour large dipoles more than r²SCAN's do, so it probably exaggerates differences between layers. The slab's free faces can set its gap. The melt's height is fixed by an assumed volume for each oxide, which the added thickness mostly repeats.", "note": "This is one small glass. Its step scatters from glass to glass by 0.6 to 1.2 V, depending on the layer, so only the mean of many is a prediction. A state's shares are as the DFT code divides it among the atoms, and another division would give other shares.", "zero_of_the_shifts": "The blank only adds HfO₂ to HfO₂, which should shift nothing, yet its vacuum step lies 0.26 ± 0.05 V from that of the stack with no layer, for an unknown cause. So the zero of these shifts is unsure by about that much, and those from the blank were mostly more negative than the measured ones.", "threshold_shift_of_all_cells_V": {"mean": -0.456, "standard_error": 0.061, "cells": 127, "mean_from_the_stack_with_no_layer": -0.196}, "r2SCAN": {"vacuum_step_hafnia_less_silica_eV": -1.212, "slab_gap_eV": 3.573, "highest_filled_state_shares": {"Si": 0.03, "O": 0.85, "Hf": 0.0, "Pb": 0.11, "Ti": 0.0}, "lowest_empty_state_shares": {"Si": 0.01, "O": 0.2, "Hf": 0.03, "Pb": 0.03, "Ti": 0.73}, "threshold_shift_V": 0.25, "largest_force_left_eV_per_angstrom": 0.206, "dopants": {"Pb": {"effective_coordination_number": 3.37, "oxygen_bond_angstrom": 2.344, "share_of_its_oxygens_on_Si": 0.47, "share_of_its_oxygens_on_Hf": 0.47}, "Ti": {"effective_coordination_number": 4.12, "oxygen_bond_angstrom": 1.86, "share_of_its_oxygens_on_Si": 0.35, "share_of_its_oxygens_on_Hf": 0.59}}, "Si_O_Si_bridges": 43, "oxygens_on_one_Si": 10, "O_O_bonds": 0}, "structure_from_the_learned_potentials": {"cell_angstrom": [10.5, 10.5, 29.0], "elements": "Si O Si O O Si Si O Si O O O O Si O Si O O O O Si O Si O O Si Si Si O O O O Si O O Si O O O Si O O O Si O Si O O O O O O O Si Si O O O O O O O Si Si Si O Si O O Si O O Hf Hf Hf Hf Hf O O O Hf Hf O Hf Hf O O O O O O Hf O O O O O O Hf Hf O Hf O O O O O O Hf O O O Hf O Hf O Hf Hf O O O O O Hf O Hf O O O O O Hf Hf O Hf Hf O O O O O O O O O O O O O Pb Ti O O O Ti Ti O Ti Pb O Pb O Pb O", "tags": "11110010100100000000010111100001010100101010001010110011000111111111001122212222211122112112121211111212111212122212112122121212122112212111212211111111111111111111", "positions_angstrom": [[7.864, 5.12, 8.714], [5.216, 1.748, 12.152], [10.301, 0.54, 15.095], [10.078, 1.789, 11.472], [0.617, 8.298, 5.583], [5.634, 7.336, 8.263], [5.263, 3.086, 13.088], [6.863, 6.361, 8.713], [9.563, 0.346, 10.941], [8.092, 10.269, 7.659], [0.619, 5.64, 5.718], [4.874, 7.927, 9.573], [3.835, 1.949, 5.092], [0.667, 4.243, 6.548], [4.625, 6.351, 7.437], [8.202, 0.136, 6.064], [4.425, 3.103, 7.334], [7.179, 9.641, 5.252], [0.771, 4.534, 8.147], [8.822, 2.155, 8.293], [4.677, 1.736, 8.172], [7.775, 4.312, 10.121], [8.435, 2.931, 6.926], [2.69, 9.594, 9.264], [3.725, 0.735, 16.514], [1.51, 7.013, 11.627], [4.098, 1.069, 11.2], [1.352, 7.004, 6.178], [7.817, 1.752, 5.941], [5.42, 7.312, 5.091], [9.778, 3.491, 6.226], [1.487, 1.548, 8.839], [3.579, 0.453, 5.735], [9.295, 5.927, 8.607], [2.006, 3.444, 6.116], [3.692, 8.843, 10.254], [9.753, 10.49, 5.584], [1.272, 7.04, 7.812], [2.807, 7.898, 11.217], [5.799, 8.831, 5.657], [4.532, 9.987, 11.057], [2.869, 7.014, 5.63], [0.842, 1.197, 16.124], [7.788, 0.97, 8.707], [6.238, 1.427, 8.496], [0.658, 9.84, 6.08], [6.204, 4.166, 12.306], [2.009, 0.063, 5.526], [7.838, 6.211, 11.953], [0.725, 9.852, 7.689], [8.131, 0.507, 10.195], [6.523, 0.998, 16.755], [3.978, 0.544, 7.313], [3.627, 3.347, 5.938], [9.961, 8.918, 13.172], [2.595, 1.28, 11.657], [5.976, 8.555, 7.25], [4.214, 4.76, 5.339], [7.401, 4.099, 7.449], [0.326, 7.887, 12.317], [7.839, 7.788, 16.496], [4.127, 1.853, 9.706], [7.639, 4.636, 11.737], [0.416, 6.01, 8.765], [9.929, 2.705, 12.818], [3.798, 3.775, 13.176], [1.346, 10.483, 9.011], [9.111, 9.866, 12.142], [4.566, 9.791, 5.174], [4.319, 6.324, 5.834], [0.376, 9.836, 14.133], [0.879, 6.268, 10.294], [6.835, 4.393, 22.377], [9.422, 2.64, 23.476], [4.172, 9.642, 23.469], [2.714, 4.362, 18.484], [9.424, 9.639, 23.473], [8.276, 0.893, 23.901], [5.426, 6.14, 21.893], [2.704, 6.142, 22.088], [1.588, 4.393, 22.38], [5.178, 6.157, 19.787], [4.028, 4.489, 20.044], [10.426, 2.612, 19.749], [9.422, 6.138, 23.475], [5.466, 4.395, 23.852], [9.366, 7.846, 19.96], [9.328, 4.337, 19.981], [0.216, 7.894, 23.842], [6.298, 0.83, 20.123], [6.573, 4.463, 20.25], [1.589, 7.893, 22.372], [1.185, 9.545, 18.114], [8.274, 4.393, 23.904], [1.347, 7.94, 20.222], [0.215, 4.388, 23.85], [7.155, 4.11, 16.505], [1.26, 0.917, 20.044], [2.586, 7.921, 18.493], [2.264, 0.888, 17.92], [3.459, 2.283, 18.941], [6.838, 7.887, 22.374], [3.595, 10.094, 18.891], [2.701, 2.644, 22.092], [9.213, 0.954, 20.037], [1.2, 2.898, 18.039], [5.959, 9.333, 15.106], [0.177, 2.635, 21.894], [5.113, 2.765, 19.876], [7.956, 6.138, 22.082], [6.59, 7.852, 20.233], [5.423, 2.65, 21.892], [6.839, 0.892, 22.374], [2.701, 9.643, 22.08], [10.389, 9.682, 19.727], [5.465, 0.894, 23.841], [7.711, 0.943, 18.466], [5.184, 9.488, 19.832], [8.275, 7.885, 23.901], [3.833, 6.144, 18.14], [7.951, 2.644, 22.087], [3.025, 7.896, 23.899], [8.965, 10.464, 15.784], [4.172, 2.644, 23.478], [8.746, 9.676, 18.382], [1.586, 0.892, 22.374], [3.754, 8.462, 16.813], [3.025, 0.891, 23.9], [4.008, 7.818, 19.994], [0.174, 9.644, 21.888], [5.466, 7.893, 23.845], [7.885, 7.79, 18.533], [7.815, 4.407, 18.512], [3.025, 4.396, 23.909], [4.174, 6.143, 23.478], [10.486, 6.099, 19.738], [5.424, 9.638, 21.885], [6.167, 9.314, 18.097], [8.636, 8.308, 13.934], [6.479, 6.124, 18.24], [0.181, 6.138, 21.895], [8.966, 2.588, 18.118], [0.215, 0.887, 23.848], [7.948, 9.64, 22.092], [2.021, 5.996, 12.74], [5.758, 2.749, 14.572], [1.382, 4.348, 20.206], [9.034, 6.061, 18.219], [9.72, 1.761, 14.117], [6.938, 8.108, 12.228], [7.738, 9.128, 15.436], [4.404, 3.821, 17.007], [0.237, 10.102, 10.161], [8.744, 3.755, 12.56], [4.893, 9.848, 16.619], [5.89, 2.792, 16.424], [6.447, 2.743, 18.457], [2.213, 4.461, 13.721], [10.499, 3.482, 16.185], [1.991, 4.57, 15.448], [1.886, 2.969, 10.396], [0.813, 3.477, 13.042], [5.178, 5.896, 16.281], [1.396, 6.137, 18.278]]}, "structure_after_r2SCAN": {"cell_angstrom": [10.5, 10.5, 29.0], "elements": "Si O Si O O Si Si O Si O O O O Si O Si O O O O Si O Si O O Si Si Si O O O O Si O O Si O O O Si O O O Si O Si O O O O O O O Si Si O O O O O O O Si Si Si O Si O O Si O O Hf Hf Hf Hf Hf O O O Hf Hf O Hf Hf O O O O O O Hf O O O O O O Hf Hf O Hf O O O O O O Hf O O O Hf O Hf O Hf Hf O O O O O Hf O Hf O O O O O Hf Hf O Hf Hf O O O O O O O O O O O O O Pb Ti O O O Ti Ti O Ti Pb O Pb O Pb O", "tags": "11110010100100000000010111100001010100101010001010110011000111111111001122212222211122112112121211111212111212122212112122121212122112212111212211111111111111111111", "positions_angstrom": [[7.891, 5.146, 8.694], [5.27, 1.606, 12.075], [10.266, 0.441, 15.159], [10.092, 1.688, 11.577], [0.617, 8.298, 5.583], [5.634, 7.336, 8.263], [5.387, 2.942, 12.981], [6.863, 6.361, 8.713], [9.542, 0.285, 10.967], [8.092, 10.269, 7.659], [0.619, 5.64, 5.718], [4.831, 7.884, 9.556], [3.835, 1.949, 5.092], [0.667, 4.243, 6.548], [4.625, 6.351, 7.437], [8.202, 0.136, 6.064], [4.425, 3.103, 7.334], [7.179, 9.641, 5.252], [0.771, 4.534, 8.147], [8.822, 2.155, 8.293], [4.677, 1.736, 8.172], [7.928, 4.384, 10.127], [8.435, 2.931, 6.926], [2.659, 9.547, 9.269], [3.743, 0.284, 16.173], [1.476, 6.933, 11.634], [4.088, 0.995, 11.166], [1.352, 7.004, 6.178], [7.817, 1.752, 5.941], [5.42, 7.312, 5.091], [9.778, 3.491, 6.226], [1.48, 1.522, 8.864], [3.579, 0.453, 5.735], [9.297, 5.972, 8.496], [2.006, 3.444, 6.116], [3.65, 8.773, 10.254], [9.753, 10.49, 5.584], [1.272, 7.04, 7.812], [2.766, 7.826, 11.22], [5.799, 8.831, 5.657], [4.489, 9.91, 11.052], [2.869, 7.014, 5.63], [0.94, 1.012, 16.074], [7.788, 0.97, 8.707], [6.238, 1.427, 8.496], [0.658, 9.84, 6.08], [6.327, 3.992, 12.195], [2.009, 0.063, 5.526], [7.796, 6.176, 12.108], [0.725, 9.852, 7.689], [8.136, 0.518, 10.198], [6.539, 0.577, 16.606], [3.978, 0.544, 7.313], [3.627, 3.347, 5.938], [9.912, 8.836, 13.181], [2.6, 1.236, 11.654], [5.976, 8.555, 7.25], [4.214, 4.76, 5.339], [7.401, 4.099, 7.449], [0.32, 7.792, 12.385], [8.184, 7.315, 16.33], [4.108, 1.816, 9.696], [7.745, 4.621, 11.755], [0.402, 6.015, 8.745], [9.945, 2.605, 12.922], [3.94, 3.671, 13.073], [1.33, 10.456, 9.028], [9.089, 9.758, 12.118], [4.566, 9.791, 5.174], [4.319, 6.324, 5.834], [0.288, 9.752, 14.173], [0.814, 6.251, 10.288], [7.212, 3.98, 22.196], [9.799, 2.226, 23.295], [4.549, 9.229, 23.288], [3.124, 3.941, 18.349], [9.801, 9.226, 23.292], [8.652, 0.48, 23.72], [5.803, 5.727, 21.712], [3.081, 5.729, 21.907], [1.965, 3.98, 22.199], [5.532, 5.769, 19.63], [4.438, 4.065, 19.887], [10.8, 2.223, 19.586], [9.798, 5.725, 23.294], [5.843, 3.982, 23.671], [9.751, 7.402, 19.824], [9.688, 3.916, 19.83], [0.592, 7.482, 23.661], [6.715, 0.414, 19.918], [6.947, 4.037, 20.065], [1.965, 7.48, 22.191], [1.606, 9.168, 17.991], [8.651, 3.98, 23.723], [1.726, 7.512, 20.048], [0.592, 3.975, 23.669], [7.518, 3.725, 16.342], [1.648, 0.514, 19.891], [2.929, 7.454, 18.302], [2.565, 0.548, 17.773], [3.858, 1.888, 18.76], [7.214, 7.474, 22.193], [4.197, 9.83, 18.487], [3.078, 2.232, 21.911], [9.59, 0.557, 19.75], [1.591, 2.548, 17.92], [6.108, 8.821, 15.028], [0.554, 2.222, 21.713], [5.547, 2.33, 19.682], [8.333, 5.725, 21.901], [6.978, 7.451, 20.049], [5.8, 2.238, 21.712], [7.216, 0.479, 22.193], [3.078, 9.23, 21.9], [10.767, 9.249, 19.57], [5.841, 0.481, 23.66], [8.2, 0.55, 18.089], [5.686, 9.111, 19.579], [8.652, 7.472, 23.72], [4.202, 5.732, 18.002], [8.328, 2.231, 21.906], [3.402, 7.483, 23.718], [8.986, 10.414, 16.034], [4.549, 2.231, 23.297], [9.149, 9.198, 18.246], [1.963, 0.479, 22.193], [4.021, 8.002, 16.641], [3.402, 0.478, 23.719], [4.409, 7.5, 19.74], [0.551, 9.23, 21.707], [5.843, 7.48, 23.664], [8.29, 7.334, 18.375], [8.178, 3.996, 18.346], [3.401, 3.983, 23.728], [4.55, 5.73, 23.297], [10.868, 5.671, 19.585], [5.801, 9.225, 21.704], [6.645, 8.863, 17.81], [8.609, 8.301, 13.998], [6.844, 5.708, 18.09], [0.558, 5.725, 21.714], [9.378, 2.237, 17.896], [0.592, 0.474, 23.667], [8.325, 9.227, 21.911], [1.997, 5.829, 12.664], [5.934, 2.541, 14.429], [1.761, 3.959, 20.059], [9.437, 5.621, 18.047], [9.613, 1.649, 14.202], [6.788, 8.035, 12.548], [7.786, 8.868, 15.676], [4.767, 3.456, 16.898], [0.216, 10.07, 10.161], [8.878, 3.751, 12.57], [4.982, 9.548, 16.536], [6.197, 2.46, 16.256], [6.889, 2.3, 18.26], [2.356, 4.319, 13.66], [10.836, 3.375, 16.118], [2.356, 4.447, 15.386], [1.843, 2.921, 10.433], [0.87, 3.274, 13.264], [5.55, 5.6, 16.121], [1.758, 5.717, 18.106]]}, "run_times": ["melt and quench of 2 cells with the learned potential PET-MAD, 64 runs (164 atoms): 3,334 to 6,077 s each on 4 vCPUs (AMD EPYC).", "r²SCAN relaxation, 127 runs (164 atoms): 115 to 1,108 s each on 16 vCPUs (AMD EPYC, Intel Xeon).", "HSE06 single point, 4 runs (164 atoms): 477 to 693 s each on 16 vCPUs (AMD EPYC)."]}